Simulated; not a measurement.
{"molecule": "RuCpH", "what": "The cross section and rate for the ionisation of (cyclopentadienyl)hydridoruthenium by electrons, with its polarisability, in the gas", "formula": "C5H6Ru", "ligands": {"Cp": "cyclopentadienyl"}, "about": "Each species is calculated as one molecule in vacuum, in its lowest form found. Molecules are chosen to fill series, and some have never been made.", "series": ["The ions of MCpH, in the gas", "The ions of RuHX, in the gas", "The ions of RuCpX, in the gas", "The ions of RuCp₂₋ₙHₙ, in the gas", "The ions of RuCpH(CO)ₙ, in the gas"], "method": {"structure": "The lowest form found of the neutral, a singlet, from starts that the learned potential OrbMol-v2 proposed. It was relaxed in ωB97X-D3(BJ), in PySCF.", "cross_section": "The binary-encounter-Bethe (BEB) model of Kim and Rudd (Phys. Rev. A 50, 3954), a formula with no fitted constant, on the binding and kinetic energies of Hartree–Fock orbitals from PySCF 2.15.1. Those are in def2-TZVP. The level with the largest share (69%) of the orbital that ωB97X-D3(BJ)'s ion lacks is moved to ωB97M-V's vertical ionisation energy, as is any that lies above that, and the others keep Hartree–Fock's energies, which are often too deep. The rates depend strongly on those levels, so they're rougher than the peak. It's the total over all the ions that a collision gives, but leaves out excitation followed by autoionisation. Orbitals of like energies are listed together. Atoms beyond Ne have that basis uncontracted, and SBKJC core potentials, after Huo and Kim (Chem. Phys. Lett. 319, 576). Ionisation from those cores is left out.", "on_G₀W₀'s_levels": "The same sum, on ωB97X-D3(BJ)'s orbitals in that basis, with their binding energies from PySCF's G₀W₀ (density-fitted, by analytic continuation), and with no level moved. Each estimates a band of the photoelectron spectrum, without spin–orbit coupling, though beyond about 20 eV a real band often breaks up into satellites. Levels that DFT puts deeper than 40 eV only keep DFT's energies, and are marked so. A level's make-up is Löwdin's, in the free atoms' orbitals.", "dipole_and_polarisability": "ωB97M-V without its VV10 term, in PySCF, with all electrons in x2c-TZVPPall and diffuse functions. The polarisability is the electronic part alone, from the dipole in small static fields."}, "checks_against_measurements": ["On 1 measured peak cross section of a transition metal's compound, BEB on Hartree–Fock's levels is off by 0.30 Å² (2.0%), but that is too few to judge. BEB on G₀W₀'s levels is off by 9.7%.", "The rates, and the cross sections away from the peak, aren't checked.", "On 23 measured first photoelectron bands of transition metals' compounds (mostly closed shells), G₀W₀ is off by a mean of 0.25 eV (2.6%) and at most 0.7 eV, which passes the limit of 5% that was set beforehand. Their deeper levels aren't checked.", "On 16 measured polarisabilities (of hydrides, halides, three metallocenes and OsO4), ωB97M-V is off by a mean of 0.31 Å³ (3.6%), which passes the limit of 6% that was set beforehand, as do its trends. It had no case like this one, so this counts as unchecked."], "vertical_ionisation_energy_eV": {"ωB97M-V": 7.38, "PBE0-D3(BJ)": 7.3, "r²SCAN-D4": 7.27, "B2GP-PLYP-D3(BJ)": 7.44, "CCSD(T)": 7.49}, "Hartree–Fock_orbitals_[binding_eV,kinetic_eV,electrons]": [[8.5, 35.6, 2, "moved to the ionisation energy"], [9.8, 62.7, 2], [10.2, 54.2, 2], [10.4, 36.8, 2], [10.7, 54.2, 2], [11.2, 41.4, 2], [14.5, 29.9, 2], [14.8, 36.3, 4], [15.7, 34.0, 4], [19.8, 27.3, 2], [20.6, 36.0, 4], [26.7, 41.7, 4], [32.1, 39.7, 2], [59.4, 59.6, 6], [86.7, 37.1, 2], [306.1, 435.9, 10]], "BEB_cross_section_Å²": {"8 eV": 0.156, "10 eV": 0.688, "12 eV": 1.84, "15 eV": 3.78, "20 eV": 7.24, "30 eV": 12.2, "50 eV": 16.2, "70 eV": 17.0, "100 eV": 16.5, "200 eV": 13.2, "500 eV": 7.81, "1000 eV": 4.75}, "its_peak": {"eV": 74, "Å²": 17.0}, "BEB_rate_coefficient_for_Maxwellian_electrons_m³_per_s": {"kT = 2 eV": {"value": 1e-15, "with_the_methods'_highest_and_lowest_ionisation_energies": [9.5e-16, 1.1e-15]}, "kT = 3 eV": {"value": 5.8e-15, "with_the_methods'_highest_and_lowest_ionisation_energies": [5.6e-15, 6e-15]}, "kT = 5 eV": {"value": 3e-14, "with_the_methods'_highest_and_lowest_ionisation_energies": [2.9e-14, 3e-14]}, "kT = 10 eV": {"value": 1.3e-13, "with_the_methods'_highest_and_lowest_ionisation_energies": [1.3e-13, 1.3e-13]}}, "on_G₀W₀'s_levels": {"G₀W₀_levels_[binding_eV,kinetic_eV,electrons,make-up]": [[7.4, 48.1, 2, "58% Ru 4d, 22% C 2p"], [7.9, 60.9, 2, "88% Ru 4d"], [8.1, 61.5, 2, "86% Ru 4d"], [9.2, 38.2, 2, "35% C 2p, 34% Ru 4d"], [10.3, 40.4, 2, "71% C 2p, 25% Ru 4d"], [10.6, 39.6, 2, "40% C 2p, 35% Ru 4d"], [13.3, 29.2, 2, "87% C 2p"], [13.5, 37.0, 4, "77% C 2p"], [14.4, 34.9, 4, "65% C 2p, 26% H 1s"], [18.0, 27.5, 2, "52% C 2p, 28% H 1s"], [18.4, 36.8, 4, "48% C 2p, 26% C 2s"], [23.0, 42.6, 4, "54% C 2s, 29% C 2p"], [27.3, 40.3, 2, "61% C 2s, 24% C 2p"], [51.9, 60.2, 4, "99% Ru 4p", "DFT's"], [52.9, 59.6, 2, "97% Ru 4p", "DFT's"], [75.7, 37.4, 2, "96% Ru 4s", "DFT's"], [280.1, 435.4, 10, "99% C 1s", "DFT's"]], "BEB_cross_section_Å²": {"8 eV": 0.147, "10 eV": 1.26, "12 eV": 2.83, "15 eV": 5.32, "20 eV": 9.45, "30 eV": 15.0, "50 eV": 19.3, "70 eV": 20.0, "100 eV": 19.3, "200 eV": 15.2, "500 eV": 8.91, "1000 eV": 5.4}, "its_peak": {"eV": 70, "Å²": 20.0}, "BEB_rate_coefficient_for_Maxwellian_electrons_m³_per_s": {"kT = 2 eV": 1.5e-15, "kT = 3 eV": 8.3e-15, "kT = 5 eV": 4e-14, "kT = 10 eV": 1.6e-13}, "agreement": "Its first level, at 7.37 eV, is within 1% of ωB97M-V's vertical ionisation energy without its spin–orbit shift. Its peak is 18% above that on Hartree–Fock's levels, and its rate at kT = 3 eV is 42% above theirs."}, "in_ωB97M-V": {"dipole_moment_D": 2.23, "mean_polarisability_Å³": 12.9}, "atoms_in_ωB97X-D3(BJ)_Å": "Ru 0.000 0.000 0.000; C -0.106 -1.134 1.734; C -0.031 -1.989 0.587; C 1.229 -1.728 -0.058; C 1.954 -0.771 0.704; C 1.110 -0.365 1.773; H -0.917 -1.076 2.443; H -0.774 -2.701 0.264; H 1.569 -2.194 -0.972; H 2.933 -0.379 0.476; H 1.342 0.396 2.504; H -1.613 0.258 -0.312", "run_times": ["ωB97X-D3(BJ) relaxations of a neutral species, with its vibrations, and its single points in four functionals and with spin–orbit coupling, and its ions at that structure, its Hartree–Fock orbitals and its dipole in small fields, in PySCF (12 atoms): 1,226 s on 8 vCPUs (AMD EPYC).", "ωB97X-D3(BJ) single points of a neutral and its cation, with the neutral's Hartree–Fock orbitals and G0W0 levels, in PySCF (12 atoms): 89 s on 4 vCPUs (Intel Xeon)."]}